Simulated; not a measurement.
{"formula": "Sc3CoRh2", "space_group": "P4/mmm", "property": "magnetic moments under pressure", "method": {"name": "r²SCAN, from cells of slightly less and more volume with the shape and atoms relaxed, at 0 K", "program": "dft", "known_error": "In our tests of r²SCAN on three strongly magnetic metals, the net moment's fall with pressure was within 12% of the measured one in two of them, but three times too small in YFe₂, and in 29 crystals whose d ln m/d ln V was 1 or more, another meta-GGA found no magnetic order in half, and typically differed by a factor of two in the rest."}, "notes": ["The remaining notes are on the crystal's structure and ground state.", "r²SCAN can give a metal moments that are too large, or that the real one lacks, and can choose the wrong order."], "structure": {"cell": {"a": 3.184, "c": 9.593}, "sites": [["Sc", "1a", 0, 0, 0], ["Sc", "2g", 0, 0, 0.339], ["Co", "1d", 0.5, 0.5, 0.5], ["Rh", "2h", 0.5, 0.5, 0.168]], "relaxed_in": "r²SCAN", "starting_structure": "a calculated one from the Alexandria database"}, "values": {"log_moment_slope_with_log_volume": 2.35, "hydrostatic_bulk_modulus_GPa": 131}, "ground_state": {"method": "r²SCAN", "program": "dft", "energy_above_hull_meV_per_atom": 0, "magnetic_order": "ferromagnetic"}, "notes_on_the_results": {"notes": ["With 2% less and more volume (steps of 0.02 in ln V), and the shape and atoms relaxed, in the same magnetic order, the pressure changes by +2.73 and −2.49 GPa, which is a bulk modulus of 131 GPa. Each 1% of volume changes a by 0.32% and c by 0.37%.", "The integral of the spin density's size, which is 0.39 μB per atom, changes by −4.65% when squeezed and by +4.75% when stretched, so d ln m/d ln V is 2.35. The net moment changes by −0.001 and +0.002 μB per formula unit."]}, "run_times": {"this_property": ["r²SCAN relaxation in a fixed cell, 7 runs (6 atoms, 968 k-points, spin-polarised): from 10 s (1 step) to 18 s (3 steps) on 16 vCPUs (AMD EPYC), summing to 94 s."]}}